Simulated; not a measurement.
{"material": "β-Al₀.₇₅In₀.₂₅GaO₃/β-Al₁.₂₅Ga₀.₇₅O₃ on β-Al₀.₇₅In₀.₂₅GaO₃(010)", "family": "junctions of β-Ga₂O₃'s alloys", "design": {"substrate": "beta-Al0.75In0.25GaO3", "face": "010", "first": "beta-Al0.75In0.25GaO3", "second": "beta-Al1.25Ga0.75O3"}, "junction": "β-Al₀.₇₅In₀.₂₅GaO₃/β-Al₁.₂₅Ga₀.₇₅O₃ on β-Al₀.₇₅In₀.₂₅GaO₃(010)", "structure": "β-gallia", "substrate": "β-Al₀.₇₅In₀.₂₅GaO₃", "face": "(010)", "method": {"program": "dft", "version": "0.2.0 for most permittivities and relaxations of superlattices", "settings": "PAW at 520 eV. Each layer is relaxed in r²SCAN as a strained bulk crystal. Its band edges are those of a dielectric-dependent hybrid, which is PBE0 with its share of exact exchange set once to the inverse of the layer's electronic permittivity in r²SCAN. r²SCAN adds the shifts from a finer k-mesh and from spin–orbit coupling. The potentials at the atoms of an r²SCAN superlattice line up the two layers, whose middles are held while the interfaces relax, and the barriers are the mean of its two interfaces'."}, "check_against_measurements": {"summary": "The barrier for electrons was compared with 10 measured junctions of β-(Al,Ga)₂O₃ on β-Ga₂O₃ (Bhuiyan et al., 2020, 2021 and 2023; Wakabayashi et al., 2018), each a valence offset from photoemission plus measured gaps, with up to 52% Al, which was rounded to eighths. Its mean error was 0.07 eV in a value and 0.12 eV in a change between two junctions, but nine of the ten come from one laboratory and are uncertain by 0.15 to 0.2 eV, and four are on (100), which isn't offered here since its calculated value depends by up to 0.2 eV on where the alloy's cell is cut. The barrier for holes, on which the type of alignment rests, failed its check, and the face's effect, alloys with In or more Al, other substrates and the gaps are unchecked.", "properties": {"barrier for electrons": {"bar": "met", "least_change_taken_as_resolved": "0.2 eV"}}, "failed": {"barrier for holes": "an error in a change of 0.133 eV, against a bar of 0.06 and 0.125 for predicting no change"}}, "warnings": "An alloy is one small ordered cell, the interfaces are undoped, and the atoms don't vibrate. Whether a layer could be grown, or would relax its strain, separate or take another structure, is untested.", "definitions": "The barrier for electrons is the second layer's conduction edge less the first's, and that for holes is the first's valence edge less the second's. Of the four methods, the last is the result, and the only one that the check against measurements speaks of. The substrate only sets the lattice in the plane. Strain is positive under tension, against a lattice that in an alloy is interpolated linearly between calculated ones.", "barriers_from_the_first_layer_into_the_second_eV": {"r²SCAN": {"electrons": 0.681, "holes": -0.081}, "HSE06": {"electrons": 0.673, "holes": -0.046}, "dielectric-dependent hybrid": {"electrons": 0.753, "holes": 0.1}, "that hybrid with spin–orbit coupling": {"electrons": 0.753, "holes": 0.099}}, "calculated_alignment": "between straddling and staggered, as one barrier is under 0.1 eV", "layers": [{"material": "β-Al₀.₇₅In₀.₂₅GaO₃", "is_an_ordered_model_of_an_alloy": true, "strains_along_the_cell_vectors_in_the_plane_percent": [0.0, 0.0], "principal_strains_in_the_plane_percent": [0.0, 0.0], "strain_along_the_growth_percent": -0.49, "mean_bonds_A": {"In–O": 2.13, "Al–O": 1.947, "Ga–O in tetrahedra": 1.844}, "electronic_permittivity_r2scan": 3.49, "share_of_exact_exchange": 0.287, "orbitals_of_the_edges_r2scan": {"valence": {"O 2p": 0.982, "Ga 3d": 0.01}, "conduction": {"O 2s": 0.294, "O 2p": 0.073, "In 5s": 0.153, "Al 3s": 0.122, "Ga 4s": 0.344, "Ga 4p": 0.009}}, "gap_eV": {"r²SCAN": 3.335, "HSE06": 4.442, "dielectric-dependent hybrid": 5.547, "that hybrid with spin–orbit coupling": 5.548}, "structure_before_relaxing_A": {"symbols": ["O", "O", "O", "O", "O", "O", "O", "O", "O", "O", "O", "O", "In", "Al", "Al", "Al", "Ga", "Ga", "Ga", "Ga"], "cell": [[5.79, 0.0, 0.0], [-2.845791, 11.933369, 0.0], [0.0, 0.0, 3.037]], "positions": [[0.167344, 1.969006, 0.0], [2.767448, 2.064473, 0.0], [0.076518, 5.918951, 0.0], [2.867691, 6.014418, 0.0], [0.176761, 9.868896, 0.0], [2.776865, 9.964363, 0.0], [4.290587, 0.047733, 1.5185], [1.599656, 3.902212, 1.5185], [4.19976, 3.997679, 1.5185], [-1.255551, 7.93569, 1.5185], [1.344553, 8.031157, 1.5185], [-1.346378, 11.885636, 1.5185], [3.004371, 4.057345, 0.0], [-0.060162, 7.876024, 0.0], [1.362733, 1.909339, 1.5185], [1.581476, 10.02403, 1.5185], [4.346929, 1.074003, 0.0], [-1.40272, 10.859366, 0.0], [0.020176, 4.892681, 1.5185], [2.924033, 7.040688, 1.5185]]}, "structure_after_relaxing_A": {"symbols": ["O", "O", "O", "O", "O", "O", "O", "O", "O", "O", "O", "O", "In", "Al", "Al", "Al", "Ga", "Ga", "Ga", "Ga"], "cell": [[5.79, 0.0, 0.0], [-2.845791, 11.933369, 0.0], [0.0, 0.0, 3.022105]], "positions": [[0.161648, 1.794958, -0.0], [2.673943, 1.900248, -0.0], [0.14448, 6.068286, 0.0], [2.919222, 6.204329, 0.0], [0.187159, 9.857999, -0.0], [2.715973, 9.954465, -0.0], [4.26565, -0.07098, 1.511052], [1.460451, 3.779613, 1.511052], [4.383364, 3.977913, 1.511052], [-1.143533, 7.99454, 1.511052], [1.336253, 8.132094, 1.511052], [-1.394857, 11.852549, 1.511052], [2.978129, 4.076707, 0.0], [0.004261, 7.948561, 0.0], [1.295653, 1.781348, 1.511052], [1.540155, 10.031874, 1.511052], [4.304867, 0.977028, -0.0], [-1.437656, 10.811824, -0.0], [0.067707, 5.015073, 1.511052], [2.979221, 7.245262, 1.511052]]}}, {"material": "β-Al₁.₂₅Ga₀.₇₅O₃", "is_an_ordered_model_of_an_alloy": true, "strains_along_the_cell_vectors_in_the_plane_percent": [1.76, 2.45], "principal_strains_in_the_plane_percent": [1.61, 2.84], "strain_along_the_growth_percent": -1.6, "mean_bonds_A": {"Al–O": 1.946, "Al–O in tetrahedra": 1.796, "Ga–O in tetrahedra": 1.851}, "electronic_permittivity_r2scan": 3.27, "share_of_exact_exchange": 0.306, "orbitals_of_the_edges_r2scan": {"valence": {"O 2p": 0.979, "Al 3p": 0.007, "Ga 4p": 0.007}, "conduction": {"O 2s": 0.296, "O 2p": 0.069, "Al 3s": 0.233, "Al 3p": 0.006, "Ga 4s": 0.377, "Ga 4p": 0.02}}, "gap_eV": {"r²SCAN": 3.935, "HSE06": 5.069, "dielectric-dependent hybrid": 6.4, "that hybrid with spin–orbit coupling": 6.4}, "structure_before_relaxing_A": {"symbols": ["O", "O", "O", "O", "O", "O", "O", "O", "O", "O", "O", "O", "Al", "Al", "Al", "Al", "Al", "Ga", "Ga", "Ga"], "cell": [[5.79, 0.0, 0.0], [-2.845791, 11.933369, 0.0], [0.0, 0.0, 2.919285]], "positions": [[0.167344, 1.969006, 0.0], [2.767448, 2.064473, 0.0], [0.076518, 5.918951, 0.0], [2.867691, 6.014418, 0.0], [0.176761, 9.868896, 0.0], [2.776865, 9.964363, 0.0], [4.290587, 0.047733, 1.459642], [1.599656, 3.902212, 1.459642], [4.19976, 3.997679, 1.459642], [-1.255551, 7.93569, 1.459642], [1.344553, 8.031157, 1.459642], [-1.346378, 11.885636, 1.459642], [3.004371, 4.057345, 0.0], [-0.060162, 7.876024, 0.0], [1.362733, 1.909339, 1.459642], [1.581476, 10.02403, 1.459642], [4.346929, 1.074003, 0.0], [-1.40272, 10.859366, 0.0], [0.020176, 4.892681, 1.459642], [2.924033, 7.040688, 1.459642]]}, "structure_after_relaxing_A": {"symbols": ["O", "O", "O", "O", "O", "O", "O", "O", "O", "O", "O", "O", "Al", "Al", "Al", "Al", "Al", "Ga", "Ga", "Ga"], "cell": [[5.79, 0.0, 0.0], [-2.845791, 11.933369, 0.0], [0.0, 0.0, 2.910784]], "positions": [[0.171907, 1.883749, 0.0], [2.801223, 2.06256, 0.0], [0.085698, 5.986408, 0.0], [2.863728, 5.93442, 0.0], [0.186723, 9.857862, 0.0], [2.717443, 10.026542, 0.0], [4.292039, 0.066625, 1.455392], [1.599773, 3.840238, 1.455392], [4.161412, 4.016739, 1.455392], [-1.211508, 7.918021, 1.455392], [1.342564, 8.074538, 1.455392], [-1.329755, 11.944571, 1.455392], [2.973547, 4.034688, 0.0], [-0.012273, 7.875409, 0.0], [1.383386, 1.881694, 1.455392], [1.534716, 10.077988, 1.455392], [4.355826, 1.080074, 0.0], [-1.422802, 10.847305, 0.0], [0.00875, 4.873826, 1.455392], [2.939694, 7.050435, 1.455392]]}}], "superlattice": {"thicknesses_A": {"β-Al₀.₇₅In₀.₂₅GaO₃": 10.6, "β-Al₁.₂₅Ga₀.₇₅O₃": 10.2}, "atoms_held": [2, 5, 9, 12, 16, 19, 22, 25, 29, 32, 36, 39, 44, 47, 50, 53, 58, 61, 64, 67, 71, 74, 78, 81, 85, 88, 93, 96, 100, 103, 107, 110, 113, 116, 121, 124, 127, 130, 135, 138], "structure_before_relaxing_A": {"symbols": ["O", "O", "O", "O", "O", "O", "O", "O", "O", "O", "O", "O", "O", "O", "O", "O", "O", "O", "O", "O", "O", "O", "O", "O", "O", "O", "O", "O", "O", "O", "O", "O", "O", "O", "O", "O", "O", "O", "O", "O", "O", "O", "In", "In", "In", "In", "Al", "Al", "Al", "Al", "Al", "Al", "Al", "Al", "Al", "Al", "Ga", "Ga", "Ga", "Ga", "Ga", "Ga", "Ga", "Ga", "Ga", "Ga", "Ga", "Ga", "Ga", "Ga", "O", "O", "O", "O", "O", "O", "O", "O", "O", "O", "O", "O", "O", "O", "O", "O", "O", "O", "O", "O", "O", "O", "O", "O", "O", "O", "O", "O", "O", "O", "O", "O", "O", "O", "O", "O", "O", "O", "O", "O", "O", "O", "Al", "Al", "Al", "Al", "Al", "Al", "Al", "Al", "Al", "Al", "Al", "Al", "Al", "Al", "Al", "Al", "Al", "Ga", "Ga", "Ga", "Ga", "Ga", "Ga", "Ga", "Ga", "Ga", "Ga", "Ga"], "cell": [[5.79, 0.0, 0.0], [-2.845791, 11.933369, 0.0], [0.0, 0.0, 20.765112]], "positions": [[0.161648, 1.794958, 0.0], [0.161648, 1.794958, 3.022105], [0.161648, 1.794958, 6.04421], [0.161648, 1.794958, 9.066315], [2.673943, 1.900248, 3.022105], [2.673943, 1.900248, 6.04421], [2.673943, 1.900248, 9.066315], [0.14448, 6.068286, 0.0], [0.14448, 6.068286, 3.022105], [0.14448, 6.068286, 6.04421], [0.14448, 6.068286, 9.066315], [2.919222, 6.204329, 3.022105], [2.919222, 6.204329, 6.04421], [2.919222, 6.204329, 9.066315], [0.187159, 9.857999, 0.0], [0.187159, 9.857999, 3.022105], [0.187159, 9.857999, 6.04421], [0.187159, 9.857999, 9.066315], [2.715973, 9.954465, 3.022105], [2.715973, 9.954465, 6.04421], [2.715973, 9.954465, 9.066315], [1.419859, 11.862389, 1.511052], [1.419859, 11.862389, 4.533157], [1.419859, 11.862389, 7.555262], [1.460451, 3.779613, 1.511052], [1.460451, 3.779613, 4.533157], [1.460451, 3.779613, 7.555262], [1.460451, 3.779613, 10.577367], [4.383364, 3.977913, 1.511052], [4.383364, 3.977913, 4.533157], [4.383364, 3.977913, 7.555262], [-1.143533, 7.99454, 1.511052], [-1.143533, 7.99454, 4.533157], [-1.143533, 7.99454, 7.555262], [-1.143533, 7.99454, 10.577367], [1.336253, 8.132094, 1.511052], [1.336253, 8.132094, 4.533157], [1.336253, 8.132094, 7.555262], [-1.394857, 11.852549, 1.511052], [-1.394857, 11.852549, 4.533157], [-1.394857, 11.852549, 7.555262], [-1.394857, 11.852549, 10.577367], [2.978129, 4.076707, 0.0], [2.978129, 4.076707, 3.022105], [2.978129, 4.076707, 6.04421], [2.978129, 4.076707, 9.066315], [0.004261, 7.948561, 3.022105], [0.004261, 7.948561, 6.04421], [0.004261, 7.948561, 9.066315], [1.295653, 1.781348, 1.511052], [1.295653, 1.781348, 4.533157], [1.295653, 1.781348, 7.555262], [1.540155, 10.031874, 1.511052], [1.540155, 10.031874, 4.533157], [1.540155, 10.031874, 7.555262], [1.540155, 10.031874, 10.577367], [4.304867, 0.977028, 0.0], [4.304867, 0.977028, 3.022105], [4.304867, 0.977028, 6.04421], [4.304867, 0.977028, 9.066315], [-1.437656, 10.811824, 3.022105], [-1.437656, 10.811824, 6.04421], [-1.437656, 10.811824, 9.066315], [0.067707, 5.015073, 1.511052], [0.067707, 5.015073, 4.533157], [0.067707, 5.015073, 7.555262], [2.979221, 7.245262, 1.511052], [2.979221, 7.245262, 4.533157], [2.979221, 7.245262, 7.555262], [2.979221, 7.245262, 10.577367], [0.171907, 1.883749, 12.03276], [0.171907, 1.883749, 14.943544], [0.171907, 1.883749, 17.854328], [2.801223, 2.06256, 12.03276], [2.801223, 2.06256, 14.943544], [2.801223, 2.06256, 17.854328], [2.801223, 2.06256, 0.0], [0.085698, 5.986408, 12.03276], [0.085698, 5.986408, 14.943544], [0.085698, 5.986408, 17.854328], [2.863728, 5.93442, 12.03276], [2.863728, 5.93442, 14.943544], [2.863728, 5.93442, 17.854328], [2.863728, 5.93442, 0.0], [0.186723, 9.857862, 12.03276], [0.186723, 9.857862, 14.943544], [0.186723, 9.857862, 17.854328], [2.717443, 10.026542, 12.03276], [2.717443, 10.026542, 14.943544], [2.717443, 10.026542, 17.854328], [2.717443, 10.026542, 0.0], [4.292039, 0.066625, 10.577368], [4.292039, 0.066625, 13.488151], [4.292039, 0.066625, 16.398936], [4.292039, 0.066625, 19.30972], [1.599773, 3.840238, 13.488151], [1.599773, 3.840238, 16.398936], [1.599773, 3.840238, 19.30972], [4.161412, 4.016739, 10.577368], [4.161412, 4.016739, 13.488151], [4.161412, 4.016739, 16.398936], [4.161412, 4.016739, 19.30972], [-1.211508, 7.918021, 13.488151], [-1.211508, 7.918021, 16.398936], [-1.211508, 7.918021, 19.30972], [1.342564, 8.074538, 10.577368], [1.342564, 8.074538, 13.488151], [1.342564, 8.074538, 16.398936], [1.342564, 8.074538, 19.30972], [1.516036, 0.011202, 13.488151], [1.516036, 0.011202, 16.398936], [1.516036, 0.011202, 19.30972], [2.973547, 4.034688, 12.03276], [2.973547, 4.034688, 14.943544], [2.973547, 4.034688, 17.854328], [-0.012273, 7.875409, 12.03276], [-0.012273, 7.875409, 14.943544], [-0.012273, 7.875409, 17.854328], [-0.012273, 7.875409, 0.0], [1.383386, 1.881694, 10.577368], [1.383386, 1.881694, 13.488151], [1.383386, 1.881694, 16.398936], [1.383386, 1.881694, 19.30972], [1.534716, 10.077988, 13.488151], [1.534716, 10.077988, 16.398936], [1.534716, 10.077988, 19.30972], [4.355826, 1.080074, 12.03276], [4.355826, 1.080074, 14.943544], [4.355826, 1.080074, 17.854328], [-1.422802, 10.847305, 12.03276], [-1.422802, 10.847305, 14.943544], [-1.422802, 10.847305, 17.854328], [-1.422802, 10.847305, 0.0], [0.00875, 4.873826, 10.577368], [0.00875, 4.873826, 13.488151], [0.00875, 4.873826, 16.398936], [0.00875, 4.873826, 19.30972], [2.939694, 7.050435, 13.488151], [2.939694, 7.050435, 16.398936], [2.939694, 7.050435, 19.30972]]}, "structure_after_relaxing_A": {"symbols": ["O", "O", "O", "O", "O", "O", "O", "O", "O", "O", "O", "O", "O", "O", "O", "O", "O", "O", "O", "O", "O", "O", "O", "O", "O", "O", "O", "O", "O", "O", "O", "O", "O", "O", "O", "O", "O", "O", "O", "O", "O", "O", "In", "In", "In", "In", "Al", "Al", "Al", "Al", "Al", "Al", "Al", "Al", "Al", "Al", "Ga", "Ga", "Ga", "Ga", "Ga", "Ga", "Ga", "Ga", "Ga", "Ga", "Ga", "Ga", "Ga", "Ga", "O", "O", "O", "O", "O", "O", "O", "O", "O", "O", "O", "O", "O", "O", "O", "O", "O", "O", "O", "O", "O", "O", "O", "O", "O", "O", "O", "O", "O", "O", "O", "O", "O", "O", "O", "O", "O", "O", "O", "O", "O", "O", "Al", "Al", "Al", "Al", "Al", "Al", "Al", "Al", "Al", "Al", "Al", "Al", "Al", "Al", "Al", "Al", "Al", "Ga", "Ga", "Ga", "Ga", "Ga", "Ga", "Ga", "Ga", "Ga", "Ga", "Ga"], "cell": [[5.79, 0.0, 0.0], [-2.845791, 11.933369, 0.0], [0.0, 0.0, 20.765112]], "positions": [[0.16758, 1.855639, 0.032198], [0.158007, 1.810168, 3.036187], [0.161648, 1.794958, 6.04421], [0.166861, 1.849224, 9.061612], [2.672043, 1.905617, 3.040767], [2.673943, 1.900248, 6.04421], [2.683727, 1.916386, 9.052104], [0.114664, 6.024787, 0.012868], [0.143036, 6.068251, 3.028529], [0.14448, 6.068286, 6.04421], [0.114064, 6.017163, 9.079553], [2.920277, 6.199029, 3.037931], [2.919222, 6.204329, 6.04421], [2.899203, 6.177758, 9.021469], [0.187058, 9.861761, 0.025884], [0.189063, 9.862525, 3.030971], [0.187159, 9.857999, 6.04421], [0.185158, 9.856658, 9.070344], [2.717621, 9.948772, 3.031938], [2.715973, 9.954465, 6.04421], [2.710531, 9.985887, 9.052779], [1.420366, 11.873616, 1.526632], [1.419859, 11.862389, 4.533157], [1.418599, 11.869927, 7.561813], [1.474543, 3.784659, 1.515615], [1.460451, 3.779613, 4.533157], [1.47471, 3.782535, 7.568358], [1.539015, 3.808238, 10.693962], [4.390755, 3.955855, 1.504658], [4.383364, 3.977913, 4.533157], [4.378992, 3.96848, 7.573652], [-1.143467, 7.998453, 1.532458], [-1.143533, 7.99454, 4.533157], [-1.141481, 7.991377, 7.554899], [-1.18159, 7.955173, 10.551072], [1.330607, 8.130697, 1.530711], [1.336253, 8.132094, 4.533157], [1.332875, 8.130639, 7.556594], [-1.397622, 11.871719, 1.543547], [-1.394857, 11.852549, 4.533157], [-1.395612, 11.866739, 7.543818], [-1.364396, 11.895181, 10.529973], [2.99636, 4.081075, -0.01946], [2.984534, 4.078819, 3.018086], [2.978129, 4.076707, 6.04421], [2.998244, 4.075347, 9.114617], [0.007534, 7.947474, 3.031647], [0.004261, 7.948561, 6.04421], [-0.002216, 7.919654, 9.068098], [1.304923, 1.802867, 1.537355], [1.295653, 1.781348, 4.533157], [1.304502, 1.800449, 7.54698], [1.533242, 10.03861, 1.533515], [1.540155, 10.031874, 4.533157], [1.536708, 10.034592, 7.552152], [1.536303, 10.051183, 10.546664], [4.323115, 1.001457, 0.028042], [4.304522, 0.989877, 3.03363], [4.304867, 0.977028, 6.04421], [4.322024, 0.991636, 9.068462], [-1.438593, 10.808989, 3.034229], [-1.437656, 10.811824, 6.04421], [-1.433127, 10.822146, 9.045061], [0.07253, 4.999091, 1.532409], [0.067707, 5.015073, 4.533157], [0.070755, 5.000354, 7.547721], [2.978069, 7.257369, 1.544094], [2.979221, 7.245262, 4.533157], [2.978388, 7.248842, 7.545532], [2.956029, 7.142747, 10.569518], [0.167962, 1.826214, 12.024786], [0.171907, 1.883749, 14.943544], [0.169147, 1.839291, 17.850456], [2.798391, 2.03837, 12.028896], [2.801223, 2.06256, 14.943544], [2.794643, 2.042323, 17.858286], [2.683055, 1.920152, 0.047689], [0.107431, 6.032664, 12.041825], [0.085698, 5.986408, 14.943544], [0.108601, 6.031404, 17.827413], [2.86886, 5.960752, 11.992416], [2.863728, 5.93442, 14.943544], [2.869639, 5.962296, 17.886488], [2.900517, 6.180444, 0.07652], [0.184104, 9.851589, 12.033618], [0.186723, 9.857862, 14.943544], [0.18589, 9.857935, 17.839394], [2.71832, 9.99282, 12.019556], [2.717443, 10.026542, 14.943544], [2.723599, 9.994569, 17.85368], [2.712343, 9.983514, 0.042374], [4.27633, -0.008381, 10.614504], [4.291344, 0.055711, 13.495952], [4.292039, 0.066625, 16.398936], [4.27948, -0.004122, 19.255389], [1.59888, 3.840982, 13.495982], [1.599773, 3.840238, 16.398936], [1.538664, 3.814912, 19.177808], [4.270627, 3.998658, 10.758658], [4.162695, 4.029053, 13.516983], [4.161412, 4.016739, 16.398936], [4.274621, 3.99463, 19.118537], [-1.215572, 7.920782, 13.486391], [-1.211508, 7.918021, 16.398936], [-1.181251, 7.96197, 19.316466], [1.338513, 8.104532, 10.551712], [1.344021, 8.077911, 13.489767], [1.342564, 8.074538, 16.398936], [1.33805, 8.108321, 19.315948], [1.515098, -0.005847, 13.47378], [1.516036, 0.011202, 16.398936], [1.482535, -0.033197, 19.336157], [2.970944, 4.027343, 12.086535], [2.973547, 4.034688, 14.943544], [2.966967, 4.0325, 17.803001], [-0.010798, 7.904966, 12.032016], [-0.012273, 7.875409, 14.943544], [-0.006365, 7.903304, 17.842722], [-0.00051, 7.924239, 0.025773], [1.339617, 1.826558, 10.554634], [1.378872, 1.860291, 13.478858], [1.383386, 1.881694, 16.398936], [1.344167, 1.829936, 19.310895], [1.536498, 10.073742, 13.485939], [1.534716, 10.077988, 16.398936], [1.536683, 10.057257, 19.319169], [4.344247, 1.053806, 12.03319], [4.355826, 1.080074, 14.943544], [4.346228, 1.070466, 17.848511], [-1.429744, 10.829148, 12.012059], [-1.422802, 10.847305, 14.943544], [-1.42733, 10.83794, 17.854927], [-1.433519, 10.821879, 0.047907], [0.041875, 4.936059, 10.582649], [0.00853, 4.888643, 13.478568], [0.00875, 4.873826, 16.398936], [0.040473, 4.937851, 19.283012], [2.937529, 7.049777, 13.479894], [2.939694, 7.050435, 16.398936], [2.956927, 7.151841, 19.298733]]}}, "run_times": ["r²SCAN relaxation of a strained layer in the DFT code, 2 runs (20 atoms): 43 to 53 s each on 16 vCPUs (Intel Xeon).", "r²SCAN bands and permittivity of a strained layer in the DFT code, 2 runs (20 atoms): 64 to 137 s each on 16 vCPUs (AMD EPYC, Intel Xeon).", "r²SCAN, HSE06, dielectric-dependent hybrid and spin–orbit levels of a strained layer in the DFT code, 2 runs (20 atoms): 132 to 141 s each on 16 vCPUs (AMD EPYC, Intel Xeon).", "r²SCAN relaxation of the superlattice (140 atoms): 102 s on 16 vCPUs (AMD EPYC)."]}